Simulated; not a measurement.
{"formula": "Sb8S9", "space_group": "R-3m", "property": "surface energy and work function", "of": {"face": "(0 0 0 1)", "terminations": ["S, with Sb at 1.40 Å, S at 3.20 Å, Sb at 4.97 Å, S at 6.39 Å and Sb at 9.30 Å beneath it as cut", "S, with Sb at 1.41 Å, S at 3.20 Å, Sb at 4.99 Å, S at 6.39 Å, S at 9.19 Å, Sb at 10.58 Å, S at 12.38 Å, Sb at 14.15 Å, S at 15.58 Å and Sb at 18.49 Å beneath it as cut"]}, "method": {"name": "r²SCAN+rVV10 on a slab", "program": "dft", "known_error": "In our r²SCAN tests, work functions were 0.2 eV too low on average and up to 0.7 (37 faces of 16 crystals), and five elements' mean surface energies within 21% of measurement; compounds' are untested."}, "notes": ["The surface stress is rough: in our test on one face of a metal, it went from 0.8 to 1.9 N/m with the mesh and the thickness.", "Layers, chains or molecules can stay where they began, with forces under the limit, so the outer atoms' moves are unsure.", "The cut breaks no bond between nearest neighbours.", "The slab's two sides differ, so its energy and stress are their means, and any pair of numbers is in the order of the terminations.", "The slab is bare and stoichiometric. A learned potential (PET-OMat) chose its cut, and r²SCAN+rVV10 relaxed it from the crystal's own positions, with its middle held. A reconstruction may have been missed, and no other thickness was tried.", "The values leave out spin–orbit coupling."], "caution": "The crystal's structure or ground state is in some doubt; see the notes after the results.", "values": {"mean_surface_energy_J_per_m2": 0.15, "cleavage_energy_meV_per_A2": 18.6, "work_function_eV": [5.03, 5.17], "mean_tensile_surface_stress_averaged_over_directions_N_per_m": 0.1, "outer_atoms_move_out_from_slab_middle_A": [{"S": 0.0}, {"S": 0.01}]}, "structure": {"cell": {"a": 3.933, "c": 96.807}, "sites": [["Sb", "6c", 0, 0, 0.1132], ["Sb", "6c", 0, 0, 0.1754], ["Sb", "6c", 0, 0, 0.3518], ["Sb", "6c", 0, 0, 0.4096], ["S", "3a", 0, 0, 0], ["S", "6c", 0, 0, 0.0619], ["S", "6c", 0, 0, 0.2384], ["S", "6c", 0, 0, 0.3003], ["S", "6c", 0, 0, 0.4612]], "relaxed_in": "r²SCAN+rVV10", "starting_structure": "a guess, made by putting other elements into another crystal's structure, and relaxing or resizing it with learned potentials", "slab": {"atoms": 17, "thickness_A": 32.3, "surface_cell": {"a": 3.93, "b": 3.93, "gamma": 120.0}}}, "ground_state": {"method": "r²SCAN+rVV10", "program": "dft", "energy_above_hull_meV_per_atom": 79, "magnetic_order": "none"}, "notes_on_the_results": {"notes": ["The slab has a gap of 0.15 eV, at whose middle the Fermi level is taken.", "Another cut of this face gives 0.16 J/m², as the mean of its two sides.", "The remaining notes are on the crystal's structure and ground state.", "The crystal's relaxation moved far from the starting structure.", "Another structure of this formula, one built by analogy with a form of As₈S₉, in space group P2/c, made of separate Sb₄S₄ and Sb₄S₅ groups, lies 40 meV per atom below the crystal.", "The ground state's bands, in r²SCAN+rVV10, touch or overlap only slightly, and that functional can close a real gap."]}, "run_times": {"this_property": ["The learned potential PET-OMat, first guess at the structure, which DFT may not use (17 atoms): 15 s on 4 vCPUs (AMD EPYC).", "The learned potential PET-OMat, screening and relaxations of candidate slabs, 2 runs: 4.4 min (at most 200 atoms, 2 faces) and 4.6 min (at most 128 atoms, 14 faces) on 16 vCPUs (AMD EPYC).", "r²SCAN+rVV10 relaxation in a fixed cell, 2 runs (17 atoms, 100 k-points, cell with vacuum): 20 s (5 steps) and 40 s (6 steps) on 16 vCPUs (Intel Xeon).", "r²SCAN+rVV10 single point, 3 runs (17 atoms): from 8 s to 27 s (both of those: 196 k-points, cell with vacuum) on 16 vCPUs, summing to 56 s.", "r²SCAN+rVV10 single point with band energies (17 atoms, 196 k-points, bands at 16 k-points, cell with vacuum): 20 s on 16 vCPUs (Intel Xeon).", "Together these used 3.0 vCPU-hours.", "These runs were for 2 cuts of its faces together."]}}